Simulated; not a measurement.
{"formula": "CsAlSiO4", "space_group": "Pna2_1", "property": "band gap", "method": {"name": "HSE06, without phonons or spin–orbit coupling, but for the values that name the coupling", "program": "dft"}, "structure": {"cell": {"a": 8.938, "b": 9.445, "c": 5.435}, "sites": [["Cs", "4a", 0.0007, 0.2017, 0], ["Al", "4a", 0.1833, 0.5842, -0.0087], ["Si", "4a", 0.19, 0.4154, 0.491], ["O", "4a", 0.0099, 0.4116, 0.4908], ["O", "4a", 0.2483, 1.0132, 0.7661], ["O", "4a", 0.2474, 0.7563, 0.9552], ["O", "4a", 0.2481, 0.9808, 0.2486]], "relaxed_in": "r²SCAN", "starting_structure": "a measured one from the Crystallography Open Database"}, "values": {"band_gap_eV": 6.4, "gap_type": "direct", "valence_top_at": "Γ", "conduction_bottom_at": "Γ", "least_direct_gap_eV": 6.4, "band_gap_with_spin_orbit_eV": 6.4}, "ground_state": {"method": "r²SCAN", "program": "dft", "energy_above_hull_meV_per_atom": 0, "band_gap_eV": 5.38, "magnetic_order": "none"}, "notes_on_the_results": {"notes": ["Spin–orbit coupling doesn't change the gap in r²SCAN on this structure, and so is taken not to change HSE06's."], "on_the_method": {"known_error": "In our tests on 19 crystals other than halides to which it gave over 6 eV, HSE06 missed the measured gap, mostly an edge of absorption, by 0.65 eV on average, and was usually too narrow."}}, "run_times": {"this_property": ["HSE06 single point with band energies (28 atoms, 18 k-points, bands at 7 k-points): 71 s on 16 vCPUs (AMD EPYC).", "r²SCAN+SOC single point with band energies (28 atoms, 24 k-points, with a search for the band edges over many further k-points): 1.9 min on 16 vCPUs (AMD EPYC).", "Together these used 50 vCPU-minutes.", "Of these, the runs added for a study of the band edges with spin–orbit coupling (methods run: r²SCAN+SOC) used 31 vCPU-minutes.", "A calculation may also rest on runs that weren't added for it."]}}